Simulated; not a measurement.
{"step": "the O vacancy + H₂ → 2 H on its cations", "site": "a vacancy of O", "place": "0.0 Å into the amorphous HfO₂ from interface 2, amorphous In₃GaZn₂O₈ over amorphous HfO₂", "stack": "amorphous HfO₂ on amorphous In₃GaZn₂O₈", "series": ["the reactions of one O vacancy (at O125, a vacancy of O) in a stack of amorphous HfO₂ on amorphous In₃GaZn₂O₈, by the reagent", "the step the O vacancy + H₂ → 2 H on its cations, at the O vacancy of amorphous HfO₂ in a stack of amorphous HfO₂ on amorphous In₃GaZn₂O₈, by its depth at interface 2, amorphous In₃GaZn₂O₈ over amorphous HfO₂", "the O vacancy + H₂ → 2 H on its cations, at the vacancy that O125 leaves in a stack of amorphous HfO₂ on amorphous InGa₃Zn₂O₈, and in stacks made from the same glass, by the channel's share of In among In and Ga"], "model": "The clean cell has 260 atoms and is 11.0 × 11.0 Å in the plane. It repeats 14 Å of amorphous In₃GaZn₂O₈ and 12 Å of amorphous HfO₂, with no vacuum. The periodic stack has 14 Å of amorphous In₃GaZn₂O₈ and 12 Å of amorphous HfO₂, with two abrupt interfaces and no hydrogen. Both glasses were melted and quenched together, with walls to keep their cations from mixing, on the learned potential NEP89, and then annealed on the learned potential PET-MAD, while a restraint kept the layers from polarising along the normal. This one was chosen from 8 that r²SCAN relaxed, by their energies, gaps, built-in fields and odd coordinations. It was quenched as InGaZnO₄, and In then replaced half of the Ga, evenly in depth and on the sites with more neighbours. r²SCAN aged it by keeping whichever of 812 local disturbances lowered it, and relaxed its atoms and its period at a fixed area. The glass rearranged on that replacement, with atoms moving by up to 2.3 Å, so a site may have other neighbours than in the InGaZnO₄ stack. The disorder of so small a cell leaves a built-in field of about 0.4 V/nm in the amorphous In₃GaZn₂O₈, in r²SCAN. It is one model of many possible local structures.", "method": "Plane-wave PAW DFT in our DFT code, with waves that fade out about a cutoff of 510 eV and end at 561, the one k-point (¼, ¼, ¼) and 0.01 eV of Gaussian smearing. A model of springs sketched routes for this step, with its possible partners and the sides from which they meet. A learned potential followed those, and proposed 2 routes. The meta-GGA r²SCAN took a single point at each one's top, and relaxed the ends of each, with all atoms free in a fixed lattice. It ran a climbing-image nudged elastic band of five inner images on 2 of them, and the one with about the lowest top is given, with a preference for the named bonds and for low ends. The screened hybrid HSE06 then relaxed that route's ends and band again. The values in the double range-separated hybrid HISS are single points on HSE06's structures. The values in r²SCAN+rVV10 and the GGA RPBE are single points on r²SCAN's structures. The periodic images of each stage's fitted dipole are removed by this study's own model of layered dielectrics. Every functional's start, top and end were solved with a search for lower electronic states. This is one step at one site of one model, and another mechanism can be lower. The energies have no vibrations, tunnelling or temperature.", "known_errors": "Against 10 measured activation energies of H₂'s reaction with dangling bonds and of the H's loss, with zero-point terms, HSE06 was 0.35 eV off on average (16% of their size). That missed our marks, but beat predicting no change between like cases. The others' mean misses were: HISS 0.36 eV (17%), r²SCAN 0.39 eV (18%). At the Si and Ge of a channel, its barriers counted from H₂ in the gas were on average 0.33 eV too low (21%), and its energies to free an H atom 0.48 eV too high (18%). Some of the measured barriers count from H₂ dissolved in the oxide, which could move that first error by 0.1 eV (6%) either way. Those are all in Si, SiGe, SiC or SiO₂, and no other material's, passivant's or step's energy was checked. In 162 cases drawn at random, a wider search from another seed found a top over 0.1 eV lower in r²SCAN for 11, by up to 1.05 eV (65% of its barrier). In 124 cases, VASP's r²SCAN barrier on the same structures differed by 0.01 eV on average (0.9%). A site alone was relaxed once from the clean stack's structure, with no search for lower forms. ", "notes": ["In HSE06 and r²SCAN an atom over 5 Å away moves by over 0.4 Å between the ends, so the energies may include a change in the stack itself.", "In r²SCAN the program warned that an end may lie above its minimum, which would make the barrier from it too low.", "The two paths differ in whether In5–O195, In6–O75 and In39–H262 change, so some of the functionals' spread may come from that.", "In HSE06, HISS, r²SCAN, r²SCAN+rVV10 and RPBE the start has two electrons in the stack's own bands, or on atoms further from the site. Its energy then may depend on this thin cell, so no barrier or reaction energy uses it."], "conventions": "The reaction energy is the end's less the start's. Each is this route's own local minimum, with the reactants or the products side by side, and their lowest form can lie well under it. Atoms keep their numbers in the clean stack, but for added ones and the site's own H, which follow those, and z runs across the layers. Each near atom is given in one periodic image, so a bond may cross the cell's edge. An IAO charge is an atom's charge in our DFT code's intrinsic atomic orbitals.", "bonds_in_HSE06": {"broken": ["In5–O260", "In39–O102", "Hf144–O195", "Hf152–O231", "H261–H262"], "formed": ["In5–O195", "In6–O75", "In9–O218", "In24–O231", "In39–H261", "Zn49–O99", "Hf155–H262"]}, "reverse_barrier_eV": {"HSE06": 0.82, "HISS": 1.15, "r²SCAN": 0.67, "r²SCAN+rVV10": 0.67, "RPBE": 0.39}, "eV over the neutral site alone and H₂ in the gas": {"top": {"HSE06": 0.96, "HISS": 0.99}, "end": {"HSE06": 0.15, "HISS": -0.16}}, "paths": {"HSE06": {"distance_along_it_angstrom": [0.0, 1.1, 1.89, 2.62, 3.99, 5.57, 6.9], "uncorrected_energy_eV": [0.0, 0.08, 0.01, 0.13, 0.49, -0.25, -0.31], "lengths_angstrom": {"In5–O195": [3.3, 3.3, 3.3, 3.3, 3.26, 3.25, 2.48], "In5–O260": [2.33, 2.34, 2.33, 2.32, 2.4, 2.43, 3.04], "In6–O75": [2.77, 2.72, 2.78, 2.81, 2.64, 2.51, 2.41], "In9–O218": [2.79, 2.78, 2.78, 2.76, 2.68, 2.68, 2.46], "In24–O231": [3.15, 3.15, 3.09, 2.48, 2.31, 2.31, 2.27], "In39–O102": [2.22, 2.21, 2.22, 2.22, 2.28, 2.6, 2.72], "In39–H261": [2.52, 2.27, 2.42, 2.4, 1.98, 1.72, 1.74], "Zn49–O99": [2.96, 2.96, 2.95, 2.9, 2.28, 2.22, 2.18], "Hf144–O195": [2.52, 2.53, 2.52, 2.52, 2.54, 2.54, 3.03], "Hf152–O231": [2.33, 2.33, 2.37, 2.96, 3.16, 3.15, 3.14], "Hf155–H261": [2.76, 2.91, 3.39, 3.28, 2.95, 4.09, 4.79], "Hf155–H262": [3.39, 2.59, 2.75, 2.64, 2.23, 2.05, 2.26], "Hf162–H262": [2.47, 2.56, 2.65, 2.55, 2.09, 2.05, 2.1], "H261–H262": [0.76, 0.75, 0.76, 0.76, 0.83, 2.25, 2.61]}}, "r²SCAN": {"distance_along_it_angstrom": [0.0, 1.08, 1.93, 3.2, 4.4, 5.63, 6.56], "uncorrected_energy_eV": [0.0, 0.07, 0.08, 0.64, 0.07, -0.02, -0.01], "lengths_angstrom": {"In5–O260": [2.34, 2.35, 2.34, 2.39, 2.4, 2.42, 2.97], "In9–O218": [2.81, 2.8, 2.79, 2.74, 2.76, 2.67, 2.48], "In24–O231": [3.16, 3.16, 2.9, 2.37, 2.35, 2.29, 2.28], "In39–O102": [2.21, 2.2, 2.21, 2.31, 2.53, 2.66, 2.64], "In39–H261": [2.53, 2.25, 2.42, 1.83, 1.74, 1.75, 1.78], "In39–H262": [2.41, 2.75, 2.43, 2.68, 2.45, 2.16, 2.06], "Zn49–O99": [3.05, 3.05, 3.03, 2.81, 2.65, 2.21, 2.19], "Hf144–O195": [2.53, 2.53, 2.52, 2.54, 2.53, 2.55, 3.0], "Hf152–O231": [2.34, 2.34, 2.56, 3.1, 3.11, 3.13, 3.11], "Hf155–H261": [2.74, 2.9, 3.25, 3.07, 4.01, 4.78, 5.05], "Hf155–H262": [3.37, 2.6, 2.61, 2.13, 2.04, 2.27, 2.43], "Hf162–H262": [2.45, 2.55, 2.56, 2.04, 2.03, 2.1, 2.11], "H261–H262": [0.76, 0.75, 0.76, 1.06, 2.21, 2.6, 2.67]}}}, "hydrogen's_vibrations_in_r²SCAN": {"moving_atoms_with_all_others_held": ["H261", "H262"], "harmonic_modes_per_cm": {"start": [393, 442, 483, 606, 807, 4091], "top": ["309i", 620, 785, 1068, 1145, 1358], "end": [512, 773, 911, 951, 1201, 1562], "H₂ in the gas": [4437]}, "zero_point_energy_to_add_eV": {"barrier": {"H": -0.114, "D": -0.081}, "top_over_H₂_in_the_gas": {"H": 0.03, "D": 0.02}, "reverse_barrier": {"H": -0.058, "D": -0.041}, "reaction_energy": {"H": -0.056, "D": -0.04}}}, "rates": {"about": "Estimates as (kT/h) exp(−barrier/kT), with any zero-point term above, and with no entropy or tunnelling. They are for atoms that already lie as at that end, so the supply of a reactant isn't in them. A barrier under 0.15 eV has none, nor has a path with no top between its ends, or an end that is held or that lies over a dip. The isotope ratio is from the harmonic partition functions of the modes above. An error of 0.1 eV is a factor of 18 at 125 °C, and of 6 at 400 °C.", "reverse at 125 °C": {"log10_per_second": {"HSE06": 3.3, "HISS": -0.9, "r²SCAN": 5.2, "r²SCAN+rVV10": 5.2, "RPBE": 8.7}, "spread_in_decades": 9.6, "rate_over_that_with_D_for_every_moving_H": 1.8}, "reverse at 400 °C": {"log10_per_second": {"HSE06": 7.4, "HISS": 5.0, "r²SCAN": 8.6, "r²SCAN+rVV10": 8.6, "RPBE": 10.7}, "spread_in_decades": 5.7, "rate_over_that_with_D_for_every_moving_H": 1.6}}, "electrons_in_HSE06": {"gap of amorphous In₃GaZn₂O₈, eV": 2.26, "start": {"iao_charges": {"H261": 0.0, "H262": 0.05, "Hf162": 1.54, "In39": 1.15, "Hf155": 1.52}}, "top": {"iao_charges": {"H261": 0.04, "H262": -0.08, "Hf162": 1.51, "In39": 0.67, "Hf155": 1.5}, "localised orbitals over the valence edge of amorphous In₃GaZn₂O₈": [{"eV": 2.56, "spin": "both", "filling": 1.0, "largest_shares": {"In39": 0.23, "H261": 0.12, "H262": 0.08, "O102": 0.06}}]}, "end": {"iao_charges": {"H261": -0.21, "H262": -0.3, "Hf162": 1.5, "In39": 0.92, "Hf155": 1.49}, "localised orbitals over the valence edge of amorphous In₃GaZn₂O₈": [{"eV": 0.7, "spin": "both", "filling": 1.0, "largest_shares": {"H261": 0.28, "O102": 0.15, "H262": 0.14, "In39": 0.05}}]}}, "ends_in_HSE06": {"start": [{"atom": "H261", "bonds_angstrom": {"H262": 0.758}}, {"atom": "H262", "bonds_angstrom": {"H261": 0.758, "Hf162": 2.47}, "bond_angles_degrees": [97.3]}, {"atom": "Hf162", "bonds_angstrom": {"O247": 1.943, "O204": 2.016, "O219": 2.092, "O256": 2.093, "O106": 2.112, "H262": 2.47}}, {"atom": "In39", "bonds_angstrom": {"O70": 2.116, "O181": 2.123, "O61": 2.134, "O225": 2.211, "O102": 2.219}}, {"atom": "Hf155", "bonds_angstrom": {"O186": 2.013, "O230": 2.024, "O189": 2.074, "O256": 2.08, "O192": 2.105, "O106": 2.342}}], "end": [{"atom": "H261", "bonds_angstrom": {"In39": 1.735}}, {"atom": "H262", "bonds_angstrom": {"Hf162": 2.104, "Hf155": 2.255}, "bond_angles_degrees": [93.7]}, {"atom": "Hf162", "bonds_angstrom": {"O247": 2.004, "O204": 2.01, "O106": 2.099, "H262": 2.104, "O256": 2.112, "O219": 2.165}}, {"atom": "In39", "bonds_angstrom": {"H261": 1.735, "O61": 2.16, "O70": 2.215, "O181": 2.246, "O225": 2.318}}, {"atom": "Hf155", "bonds_angstrom": {"O230": 2.041, "O186": 2.061, "O256": 2.068, "O192": 2.121, "O189": 2.128, "H262": 2.255, "O106": 2.384}}]}, "near_atoms_in_HSE06_angstrom": {"start": {"H262": [0.01, 1.07, 0.5], "H261": [-0.05, 0.34, 0.67], "Hf162": [-0.24, 0.84, -1.95], "O256": [-1.57, -0.55, -1.13], "Hf155": [-0.41, -2.15, -0.48], "O230": [-0.86, -1.69, 1.43], "O106": [0.87, -0.95, -2.04], "O204": [0.28, 2.5, -0.92], "In39": [2.22, 1.07, 1.49], "Zn50": [-0.46, -0.47, 2.89], "O61": [2.85, -0.03, -0.22], "O192": [1.61, -2.64, -0.13], "O70": [1.51, -0.52, 2.69], "Zn46": [-2.84, 1.08, 1.47], "O99": [-2.46, 2.33, 0.06], "O96": [-1.3, 1.4, 2.83], "O247": [-1.54, 1.46, -3.26], "O219": [1.13, 1.81, -3.21], "O225": [2.89, 2.45, -0.11], "Zn53": [-0.96, 3.78, -0.08], "O189": [-0.45, -3.22, -2.26], "O186": [-1.46, -3.79, 0.04], "O102": [1.49, 2.41, 3.1], "Zn49": [-1.73, 3.27, 2.77], "O75": [4.11, -1.39, 2.03], "O181": [3.99, 1.91, 2.3], "O110": [-0.62, 4.42, 1.71], "O231": [1.12, -4.36, 1.89], "Hf166": [-0.22, 2.65, -4.54], "Hf152": [2.36, -4.72, -0.05], "In13": [1.22, 4.5, 2.66], "Ga7": [4.2, 3.34, 1.06], "O107": [2.87, 4.68, 1.26], "In24": [1.57, -4.39, 5.0], "In6": [4.99, -2.65, 4.32], "O260": [-4.64, -3.72, 8.9], "In9": [-5.05, -1.85, 9.86], "In5": [-3.89, -4.44, 10.99], "O218": [4.56, -3.91, 11.11], "Hf144": [3.38, 4.84, -11.98], "O195": [-5.43, -5.32, -12.91]}, "top, those over 0.1 Å from the start": {"H262": [0.0, 0.0, 0.0], "H261": [0.43, 0.54, 0.46], "Hf162": [-0.16, 0.78, -1.93], "O256": [-1.6, -0.63, -1.24], "In39": [1.89, 1.3, 1.56], "Zn50": [-0.49, -0.37, 2.78], "O61": [2.96, -0.02, -0.32], "O192": [1.58, -2.75, 0.01], "O70": [1.47, -0.6, 2.88], "O99": [-2.41, 2.5, 0.34], "O96": [-1.41, 1.45, 2.88], "O225": [3.01, 2.54, -0.22], "Zn53": [-0.74, 3.88, -0.09], "O102": [1.42, 2.51, 3.44], "Zn49": [-1.87, 3.31, 2.4], "O181": [3.83, 1.97, 2.35], "O110": [-0.57, 4.57, 1.71], "O231": [1.01, -4.18, 2.61], "Hf152": [2.44, -4.76, -0.14], "In13": [1.18, 4.51, 2.78], "In24": [1.46, -4.28, 4.87]}, "end, those over 0.1 Å from the start": {"H262": [0.39, 0.04, 0.04], "H261": [0.63, 2.33, 1.29], "Hf162": [-0.11, 0.78, -1.86], "Hf155": [-0.34, -2.05, -0.41], "O230": [-0.9, -1.74, 1.53], "O106": [1.0, -0.99, -2.08], "O204": [0.3, 2.59, -1.09], "In39": [1.87, 1.11, 1.22], "Zn50": [-0.52, -0.34, 2.78], "O61": [3.01, -0.04, -0.21], "O192": [1.63, -2.71, -0.02], "O99": [-2.42, 2.54, 0.39], "O96": [-1.42, 1.47, 2.89], "O247": [-1.45, 1.41, -3.21], "O219": [1.27, 1.74, -3.23], "O225": [2.99, 2.48, -0.28], "Zn53": [-0.68, 3.91, -0.08], "O189": [-0.37, -3.2, -2.2], "O186": [-1.4, -3.73, 0.12], "O102": [1.47, 2.44, 3.55], "Zn49": [-1.9, 3.33, 2.35], "O75": [4.12, -1.51, 2.14], "O181": [3.75, 1.84, 2.2], "O110": [-0.59, 4.61, 1.72], "O231": [1.01, -4.16, 2.59], "Hf166": [-0.16, 2.6, -4.48], "Hf152": [2.45, -4.77, -0.14], "In13": [1.16, 4.36, 2.77], "O107": [2.75, 4.67, 1.25], "In24": [1.43, -4.31, 4.82], "In6": [4.88, -2.58, 4.16], "O260": [-4.8, -3.72, 8.68], "In9": [-5.12, -2.02, 9.88], "In5": [-3.88, -4.61, 11.44], "O218": [4.59, -3.76, 11.03], "O195": [-5.09, -5.21, -13.16]}}, "other_routes_in_r²SCAN": ["Its top lies 0.29 eV over the given one's."], "run_times": ["r²SCAN relaxation in our DFT code (260 atoms): 135 s on 16 vCPUs (AMD EPYC).", "r²SCAN single point with a search for lower states in our DFT code, 5 runs (259 to 261 atoms): 209 to 526 s each on 32 vCPUs (AMD EPYC, Intel Xeon).", "sketches of the reaction's routes from a model of springs: 5 s on 2 vCPUs (AMD EPYC).", "searches for saddles and their ends with a learned potential, and not DFT (261 atoms): 41 s on one shared H100.", "r²SCAN single point in our DFT code, 2 runs (261 atoms): 76 to 123 s each on 16 vCPUs (AMD EPYC).", "r²SCAN relaxation of a reaction's end in our DFT code, 5 runs (259 to 261 atoms): 227 to 652 s each on 16 vCPUs (AMD EPYC).", "r²SCAN elastic band in our DFT code, 2 runs (261 atoms): 1,563 to 1,584 s each on 32 vCPUs (AMD EPYC).", "HSE06 relaxation in our DFT code (260 atoms): 35 s on one H200.", "HSE06 single point with a search for lower states in our DFT code (260 atoms): 1,199 s on 32 vCPUs (AMD EPYC).", "HSE06 relaxation of a reaction's end in our DFT code (261 atoms): 30 s on one H200.", "HSE06 relaxation of a reaction's end in our DFT code, 2 runs (259 to 261 atoms): 30 to 39 s each on one H100.", "HSE06 elastic band in our DFT code (261 atoms): 283 s on one H100.", "HSE06 single point with a search for lower states in our DFT code (261 atoms): 72 s on one H100.", "HSE06 single point with a search for lower states in our DFT code, 3 runs (259 to 261 atoms): 66 to 68 s each on one H200.", "HISS single point with a search for lower states in our DFT code (261 atoms): 111 s on one H100.", "HISS single point with a search for lower states in our DFT code (260 atoms): 1,479 s on 32 vCPUs (AMD EPYC).", "HISS single point with a search for lower states in our DFT code, 3 runs (259 to 261 atoms): 96 to 98 s each on one H200.", "RPBE single point with a search for lower states in our DFT code, 5 runs (259 to 261 atoms): 89 to 156 s each on 32 vCPUs (AMD EPYC, Intel Xeon).", "r²SCAN+rVV10 single point with a search for lower states in our DFT code, 5 runs (259 to 261 atoms): 136 to 201 s each on 32 vCPUs (AMD EPYC, Intel Xeon).", "r²SCAN displacements of hydrogen in our DFT code, 3 runs (261 atoms): 664 to 784 s each on 16 vCPUs (AMD EPYC)."]}